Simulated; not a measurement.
{"formula": "SrCa2SnSe4", "space_group": "P2/m", "property": "band gap", "method": {"name": "HSE06, without phonons or spin–orbit coupling, but for the values that name the coupling", "program": "dft", "known_error": "In our tests on 150 semiconductors to which it gave 1 to 4 eV, HSE06 missed the measured gap by 0.3 eV on average, and was up to about 1 eV too narrow in ionic ones."}, "notes": ["The change that spin–orbit coupling makes to the gap is from HSE06 made self-consistent with it.", "Coordinates of k are in the reciprocal axes of the conventional cell."], "structure": {"cell": {"a": 7.366, "b": 4.256, "c": 7.42, "beta": 109.37}, "sites": [["Sr", "1a", 0, 0, 0], ["Ca", "1f", 0, 0.5, 0.5], ["Ca", "1g", 0.5, 0, 0.5], ["Sn", "1e", 0.5, 0.5, 0], ["Se", "2m", 0.2496, 0, 0.7401], ["Se", "2n", 0.2567, 0.5, 0.2617]], "relaxed_in": "r²SCAN+rVV10", "starting_structure": "a calculated one from the Alexandria database"}, "values": {"band_gap_eV": 2.31, "gap_type": "indirect", "valence_top_at": "zone-boundary point k = (0, 0, 0.5)", "conduction_bottom_at": "zone-boundary point k = (0.5, 0, 0)", "least_direct_gap_eV": 2.4, "least_direct_gap_at": "zone-boundary point k = (0, 0, 0.5)", "band_gap_with_spin_orbit_eV": 2.27, "least_direct_gap_with_spin_orbit_eV": 2.35}, "ground_state": {"method": "r²SCAN+rVV10", "program": "dft", "energy_above_hull_meV_per_atom": 42, "band_gap_eV": 2.01, "band_gap_with_spin_orbit_eV": 1.97, "magnetic_order": "none"}, "run_times": {"this_property": ["HSE06 single point with band energies (8 atoms, 48 k-points, bands at 4 k-points): 20 s on 16 vCPUs (AMD EPYC).", "HSE06 single point (8 atoms, 16 k-points): 10 s on 16 vCPUs (AMD EPYC).", "HSE06+SOC single point (8 atoms, 16 k-points): 55 s on 16 vCPUs (AMD EPYC).", "Together these used 23 vCPU-minutes."]}}